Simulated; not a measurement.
{"formula": "RbKCoCl4", "space_group": "P2_1/m", "property": "band gap", "method": {"name": "HSE06, without phonons or spin–orbit coupling", "program": "dft", "known_error": "In our tests on 44 magnetic insulators of 3d metals, HSE06 missed the measured gap, mostly an edge of absorption, by 0.7 eV on average, and was usually too wide."}, "notes": ["Whether the gap is direct is judged in the zone of the magnetic cell, which is twice as large as the crystal's primitive cell and folds its bands.", "Excitations within a partly filled d shell can absorb light far below this gap.", "The remaining notes are on the crystal's structure and ground state.", "r²SCAN+U+rVV10 can choose the wrong magnetic order, or give one to a crystal that really has none."], "values": {"band_gap_eV": 4.69, "gap_type": "indirect, but nearly direct", "least_direct_gap_eV": 4.72, "sizes_of_the_largest_moments_within_atomic_spheres_μB": {"Co": 2.58}}, "structure": {"cell": {"a": 6.708, "b": 6.968, "c": 9.116, "beta": 110.07}, "sites": [["Rb", "2e", 0.1999, 0.25, 0.4182], ["K", "2e", 0.2974, 0.25, 0.9606], ["Co", "2e", 0.7067, 0.25, 0.7932], ["Cl", "2e", 0.8843, 0.25, 0.0553], ["Cl", "2e", 0.9189, 0.25, 0.6469], ["Cl", "4f", 0.5165, 0.4953, 0.2639]], "relaxed_in": "r²SCAN+U+rVV10 (U = 2.3 eV on Co)", "starting_structure": "a calculated one from the Alexandria database"}, "ground_state": {"method": "r²SCAN+U+rVV10", "program": "dft", "energy_above_hull_meV_per_atom": 4, "band_gap_eV": 3.66, "magnetic_order": "antiferromagnetic"}, "run_times": {"this_property": ["HSE06 single point with band energies (28 atoms, 9 k-points, bands at 10 k-points, spin-polarised): 2.2 min on 32 vCPUs (Intel Xeon)."]}}